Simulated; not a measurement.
{"series": "The cleavage of L1₂ Ni3Ga", "what_changes": "the plane", "about": "These values are gathered from the members' own records, and the series may have further members that aren't given here. A pair of members is compared in the methods that have both. The methods disagree on it if two put it in opposite orders, each by more than any stated margin, and it's otherwise too close to tell if one is within that margin. Signs are counted likewise. A percentage is null where the mean size is within the margin. Agreement between methods doesn't show that they're right.", "quantities": [{"quantity": "the lowest relaxed work of separation, in J/m²", "methods_and_checks": ["The work of separation is the energy to part the crystal at a cut, per unit area, and so is the sum of the two new faces' energies. The rigid one moves the two sides apart with no atom relaxed, and the traction is its slope with the opening. r²SCAN relaxed a member in VASP 6.6.1 (a patched build), and any other functional is a single point on its structures, strained to its own lattice but for HSE06 and r²SCAN+rVV10. The main method missed its check against published measurements, most of them taken from abstracts or at second hand: Griffith's toughness was off by 64% (1.3 MPa√m) at the median of 12 measured planes of metallic crystals, and too low in 9, as plastic flow adds to the real one, and the order was right in 60% of the pairs whose measurements differ by over 30%. The plane of lowest toughness was one that is seen to cleave most readily in 36 of 47 crystals."], "members": [{"member": "(1 0 0)", "note": "r²SCAN gives the unstrained Ni3Ga moments of up to 0.38 μB, which lower it by 22 meV an atom. It isn't a ferromagnet, so that was taken as the functional's error, and its own atoms were given no moments.", "r2SCAN": 4.4, "PBEsol": 4.56, "RPBE": 3.38, "r2SCAN+rVV10": 5.05}, {"member": "(1 1 1)", "note": "r²SCAN gives the unstrained Ni3Ga moments of up to 0.38 μB, which lower it by 22 meV an atom. It isn't a ferromagnet, so that was taken as the functional's error, and its own atoms were given no moments.", "r2SCAN": 3.67, "PBEsol": 3.85, "RPBE": 2.78, "r2SCAN+rVV10": 4.31}], "agreement": {"margin": 0.03, "all methods": {"on_each_member's_sign": {"agree": 2, "disagree": 0}, "on_each_pair's_order": {"agree": 1, "disagree": 0}}, "PBEsol against r2SCAN": {"on_each_member's_sign": {"agree": 2, "disagree": 0}, "on_each_pair's_order": {"agree": 1, "disagree": 0}, "mean_difference": 0.17, "mean_absolute_difference_as_percent_of_the_mean_size": 4.2, "mean_absolute_difference_in_changes_between_members_as_percent_of_their_mean_size": 2.7}, "RPBE against r2SCAN": {"on_each_member's_sign": {"agree": 2, "disagree": 0}, "on_each_pair's_order": {"agree": 1, "disagree": 0}, "mean_difference": -0.955, "mean_absolute_difference_as_percent_of_the_mean_size": 23.7, "mean_absolute_difference_in_changes_between_members_as_percent_of_their_mean_size": 17.8}, "r2SCAN+rVV10 against r2SCAN": {"on_each_member's_sign": {"agree": 2, "disagree": 0}, "on_each_pair's_order": {"agree": 1, "disagree": 0}, "mean_difference": 0.645, "mean_absolute_difference_as_percent_of_the_mean_size": 16.0, "mean_absolute_difference_in_changes_between_members_as_percent_of_their_mean_size": 1.4}}}, {"quantity": "the rigid work of separation, in J/m²", "methods_and_checks": ["The work of separation is the energy to part the crystal at a cut, per unit area, and so is the sum of the two new faces' energies. The rigid one moves the two sides apart with no atom relaxed, and the traction is its slope with the opening. r²SCAN relaxed a member in VASP 6.6.1 (a patched build), and any other functional is a single point on its structures, strained to its own lattice but for HSE06 and r²SCAN+rVV10. The main method missed its check against published measurements, most of them taken from abstracts or at second hand: Griffith's toughness was off by 64% (1.3 MPa√m) at the median of 12 measured planes of metallic crystals, and too low in 9, as plastic flow adds to the real one, and the order was right in 60% of the pairs whose measurements differ by over 30%. The plane of lowest toughness was one that is seen to cleave most readily in 36 of 47 crystals."], "members": [{"member": "(1 0 0)", "note": "r²SCAN gives the unstrained Ni3Ga moments of up to 0.38 μB, which lower it by 22 meV an atom. It isn't a ferromagnet, so that was taken as the functional's error, and its own atoms were given no moments.", "r2SCAN": 4.46, "PBEsol": 4.61, "RPBE": 3.42, "r2SCAN+rVV10": 5.12}, {"member": "(1 1 1)", "note": "r²SCAN gives the unstrained Ni3Ga moments of up to 0.38 μB, which lower it by 22 meV an atom. It isn't a ferromagnet, so that was taken as the functional's error, and its own atoms were given no moments.", "r2SCAN": 3.73, "PBEsol": 3.91, "RPBE": 2.83, "r2SCAN+rVV10": 4.39}], "agreement": {"margin": 0.03, "all methods": {"on_each_member's_sign": {"agree": 2, "disagree": 0}, "on_each_pair's_order": {"agree": 1, "disagree": 0}}, "PBEsol against r2SCAN": {"on_each_member's_sign": {"agree": 2, "disagree": 0}, "on_each_pair's_order": {"agree": 1, "disagree": 0}, "mean_difference": 0.165, "mean_absolute_difference_as_percent_of_the_mean_size": 4.0, "mean_absolute_difference_in_changes_between_members_as_percent_of_their_mean_size": 4.1}, "RPBE against r2SCAN": {"on_each_member's_sign": {"agree": 2, "disagree": 0}, "on_each_pair's_order": {"agree": 1, "disagree": 0}, "mean_difference": -0.97, "mean_absolute_difference_as_percent_of_the_mean_size": 23.7, "mean_absolute_difference_in_changes_between_members_as_percent_of_their_mean_size": 19.2}, "r2SCAN+rVV10 against r2SCAN": {"on_each_member's_sign": {"agree": 2, "disagree": 0}, "on_each_pair's_order": {"agree": 1, "disagree": 0}, "mean_difference": 0.66, "mean_absolute_difference_as_percent_of_the_mean_size": 16.1, "mean_absolute_difference_in_changes_between_members_as_percent_of_their_mean_size": 0.0}}}, {"quantity": "the peak of the rigid traction, in GPa", "methods_and_checks": ["The work of separation is the energy to part the crystal at a cut, per unit area, and so is the sum of the two new faces' energies. The rigid one moves the two sides apart with no atom relaxed, and the traction is its slope with the opening. r²SCAN relaxed a member in VASP 6.6.1 (a patched build), and any other functional is a single point on its structures, strained to its own lattice but for HSE06 and r²SCAN+rVV10. The main method missed its check against published measurements, most of them taken from abstracts or at second hand: Griffith's toughness was off by 64% (1.3 MPa√m) at the median of 12 measured planes of metallic crystals, and too low in 9, as plastic flow adds to the real one, and the order was right in 60% of the pairs whose measurements differ by over 30%. The plane of lowest toughness was one that is seen to cleave most readily in 36 of 47 crystals."], "members": [{"member": "(1 0 0)", "note": "r²SCAN gives the unstrained Ni3Ga moments of up to 0.38 μB, which lower it by 22 meV an atom. It isn't a ferromagnet, so that was taken as the functional's error, and its own atoms were given no moments.", "r2SCAN": 30.5, "PBEsol": 30.9, "RPBE": 24.4, "r2SCAN+rVV10": 32.5}, {"member": "(1 1 1)", "note": "r²SCAN gives the unstrained Ni3Ga moments of up to 0.38 μB, which lower it by 22 meV an atom. It isn't a ferromagnet, so that was taken as the functional's error, and its own atoms were given no moments.", "r2SCAN": 29.0, "PBEsol": 29.4, "RPBE": 23.0, "r2SCAN+rVV10": 30.7}], "agreement": {"margin": 0.3, "all methods": {"on_each_member's_sign": {"agree": 2, "disagree": 0}, "on_each_pair's_order": {"agree": 1, "disagree": 0}}, "PBEsol against r2SCAN": {"on_each_member's_sign": {"agree": 2, "disagree": 0}, "on_each_pair's_order": {"agree": 1, "disagree": 0}, "mean_difference": 0.4, "mean_absolute_difference_as_percent_of_the_mean_size": 1.3, "mean_absolute_difference_in_changes_between_members_as_percent_of_their_mean_size": 0.0}, "RPBE against r2SCAN": {"on_each_member's_sign": {"agree": 2, "disagree": 0}, "on_each_pair's_order": {"agree": 1, "disagree": 0}, "mean_difference": -6.05, "mean_absolute_difference_as_percent_of_the_mean_size": 20.3, "mean_absolute_difference_in_changes_between_members_as_percent_of_their_mean_size": 6.7}, "r2SCAN+rVV10 against r2SCAN": {"on_each_member's_sign": {"agree": 2, "disagree": 0}, "on_each_pair's_order": {"agree": 1, "disagree": 0}, "mean_difference": 1.85, "mean_absolute_difference_as_percent_of_the_mean_size": 6.2, "mean_absolute_difference_in_changes_between_members_as_percent_of_their_mean_size": 20.0}}}, {"quantity": "Griffith's toughness at its least, in MPa√m", "methods_and_checks": ["The work of separation is the energy to part the crystal at a cut, per unit area, and so is the sum of the two new faces' energies. The rigid one moves the two sides apart with no atom relaxed, and the traction is its slope with the opening. r²SCAN relaxed a member in VASP 6.6.1 (a patched build), and any other functional is a single point on its structures, strained to its own lattice but for HSE06 and r²SCAN+rVV10. The main method missed its check against published measurements, most of them taken from abstracts or at second hand: Griffith's toughness was off by 64% (1.3 MPa√m) at the median of 12 measured planes of metallic crystals, and too low in 9, as plastic flow adds to the real one, and the order was right in 60% of the pairs whose measurements differ by over 30%. The plane of lowest toughness was one that is seen to cleave most readily in 36 of 47 crystals."], "members": [{"member": "(1 0 0)", "note": "r²SCAN gives the unstrained Ni3Ga moments of up to 0.38 μB, which lower it by 22 meV an atom. It isn't a ferromagnet, so that was taken as the functional's error, and its own atoms were given no moments.", "r2SCAN": 0.93}, {"member": "(1 1 1)", "note": "r²SCAN gives the unstrained Ni3Ga moments of up to 0.38 μB, which lower it by 22 meV an atom. It isn't a ferromagnet, so that was taken as the functional's error, and its own atoms were given no moments.", "r2SCAN": 0.92}]}]}